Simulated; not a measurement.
{"formula": "Np2H2BrCl3", "space_group": "Pm", "property": "Mössbauer parameters", "of": {"nucleus": "237Np"}, "method": {"name": "r²SCAN+rVV10", "program": "dft", "known_error": "In our tests its isomer shifts missed 6 measured ones by 6 mm/s on average, of a range of 92."}, "notes": ["The parameters are for atoms at rest. They are calculated with harder PAW data than usual. Velocities are for the γ ray of 59.54 keV. The coupling is eQVzz, for the ground level's tabulated quadrupole moment Q of +3886 mb (Stone, IAEA, INDC(NDS)-0833, 2021). A site's number counts its element's sites in the structure's order.", "The isomer shift is against NpAl₂, from the density at the nucleus by a straight line that is fitted to the measured shifts of 6 sites. So few sites, of which only one is in a metal, make the known error itself unsure. The one of Np(VI) was missed by 16 mm/s when it was left out of the fit. We haven't compared this nucleus's calculated couplings with measured ones.", "Spin–orbit coupling is left out, which can move the gradients at and beside Np. In our tests it moved some heavy elements' by next to nothing, and Bi's in Bi₂Se₃ by over half.", "The gradients are those of the magnetic state, whose order, uneven filling of the orbitals or slight distortion can give a site a gradient or an asymmetry that the structure's symmetry forbids.", "The remaining notes are on the crystal's structure and ground state.", "A partly filled 5f shell has several states in r²SCAN, and a calculation can end in one that is up to 0.1 eV per atom above the lowest, with another gap and another ranking of the magnetic orders. An order of the 5f electrons can distort a crystal far more here than it really does: in our tests it strained a cubic one by 3.5%.", "The ground state's moments on neptunium are the spins alone, without the orbital moments that spin–orbit coupling brings. The real moments on neptunium, and their order, may be quite different, or they may vanish.", "r²SCAN puts the filled 5f levels of neptunium too high and the empty ones too low, so the real gap may be much wider than r²SCAN's, as it was by 1.5 to 2 eV in our tests of three dioxides.", "With spin–orbit coupling a gap in r²SCAN+rVV10 is usually too narrow, so it needn't be nearer the real one than the gap without.", "r²SCAN+rVV10 can choose the wrong magnetic order, or give one to a crystal that really has none."], "values": {"sites": {"Np1": {"isomer_shift_mm_per_s": 30, "quadrupole_coupling_mm_per_s": null}, "Np2": {"isomer_shift_mm_per_s": 29, "quadrupole_coupling_mm_per_s": null}, "Np3": {"isomer_shift_mm_per_s": 29, "quadrupole_coupling_mm_per_s": null}, "Np4": {"isomer_shift_mm_per_s": 30, "quadrupole_coupling_mm_per_s": null}}, "mean_isomer_shift_mm_per_s": 29}, "structure": {"cell": {"a": 6.772, "b": 3.911, "c": 13.182, "beta": 90}, "sites": [["Np", "1a", 0, 0, 0], ["Np", "1a", 0.0003, 0, 0.4787], ["Np", "1b", 0.5003, 0.5, 0.479], ["Np", "1b", 0.5001, 0.5, 0.9821], ["H", "1a", 0.3325, 0, 0.9886], ["H", "1a", 0.6678, 0, 0.483], ["H", "1b", 0.1678, 0.5, 0.4831], ["H", "1b", 0.8324, 0.5, 0.9941], ["Br", "1a", 0.3334, 0, 0.6294], ["Br", "1b", 0.834, 0.5, 0.6288], ["Cl", "1a", 0.3338, 0, 0.3455], ["Cl", "1a", 0.6571, 0, 0.1241], ["Cl", "1a", 0.6766, 0, 0.8545], ["Cl", "1b", 0.1569, 0.5, 0.859], ["Cl", "1b", 0.1764, 0.5, 0.1285], ["Cl", "1b", 0.8335, 0.5, 0.3448]], "relaxed_in": "r²SCAN+rVV10", "starting_structure": "a calculated one from the Open Quantum Materials Database"}, "ground_state": {"method": "r²SCAN+rVV10", "program": "dft", "energy_above_hull_meV_per_atom": 0, "magnetic_order": "ferrimagnetic"}, "notes_on_the_results": {"notes": ["At Np1 the calculation gives a quadrupole coupling eQVzz of +51.36 mm/s, from Vzz = +26.3 along c and η = 0.06, with Vzz in 10²¹ V/m².", "At Np2 the calculation gives a quadrupole coupling eQVzz of +42.15 mm/s, from Vzz = +21.5 along c and η = 0.05, with Vzz in 10²¹ V/m².", "At Np3 the calculation gives a quadrupole coupling eQVzz of +42.07 mm/s, from Vzz = +21.5 along c and η = 0.05, with Vzz in 10²¹ V/m².", "At Np4 the calculation gives a quadrupole coupling eQVzz of +51.82 mm/s, from Vzz = +26.5 along c and η = 0.06, with Vzz in 10²¹ V/m².", "No quadrupole coupling is given as a value, since the f shell may be partly filled, and this calculation can't be relied on for which of its orbitals are filled.", "No hyperfine field is given, since at Np it usually comes mostly from the 5f electrons' orbital moment, which needs spin–orbit coupling.", "The remaining notes are on the crystal's structure and ground state.", "The crystal's relaxation began in space group P3m1 with 8 atoms in the primitive cell, and didn't keep that symmetry.", "Its opposed Np moments are equal, as in an antiferromagnet, and it counts as ferrimagnetic only because no symmetry relates their sites.", "Against the structure on which the magnetic orders were first compared, the lowest one's relaxation shifts atoms by up to 0.12 Å."]}, "run_times": {"this_property": ["r²SCAN+rVV10 single point with electric field gradients, with its SCF unconverged (16 atoms, 144 k-points, spin-polarised, 800 eV cutoff): 16 min on 16 vCPUs (Intel Xeon).", "r²SCAN+rVV10 single point with electric field gradients (16 atoms, 144 k-points, spin-polarised, 800 eV cutoff): 14 min on 32 vCPUs (Intel Xeon).", "Together these used 12 vCPU-hours."]}}